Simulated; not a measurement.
{"formula": "Sc3SbO7", "space_group": "C222_1", "property": "surface energy and band edges", "of": {"face": "(1 1 0)", "terminations": ["half a plane of O, with O at 0.13 Å, O at 0.22 Å, 2 Sc at 0.80 Å, 2 Sc at 1.13 Å, O at 1.71 Å, O at 1.79 Å, 2 O at 1.95 Å and 2 O at 3.39 Å beneath it as cut", "half a plane of O, with 2 O at 1.41 Å, O at 1.53 Å, Sc2Sb2 at 1.89 Å, O at 2.26 Å, 2 O at 2.38 Å, 2 O at 3.81 Å and O at 3.97 Å beneath it as cut"]}, "method": {"name": "r²SCAN on a slab, with HSE06 for the band edges that are marked so", "program": "dft", "known_error": "In our tests on ten faces, ionisation energies were on average 0.4 eV off in HSE06 and 0.8 in r²SCAN, and up to 1.1 and 1.7 too low (MgO), and seven faces' affinities 0.3 and 0.4 eV off on average, and up to 0.9 and 1.2; the surface energy is untested."}, "notes": ["The band edges are the crystal's own, and leave out the face's states in the gap, which either side may hold.", "The cut leaves half of one plane on each side, and a face that ends in a whole plane can have very different values.", "The cut breaks 18.4 Sc–O (2.05 to 2.73 Å) and 2.3 Sb–O (1.97 Å) bonds per nm², for the two new faces together.", "The slab's two sides differ, so its energy and stress are their means, and any pair of numbers is in the order of the terminations.", "The slab is bare and stoichiometric. A learned potential (PET-OMat) chose its cut and starting positions, from which r²SCAN relaxed it, with its middle held. A reconstruction may have been missed.", "The values leave out spin–orbit coupling.", "The remaining notes are on the crystal's structure and ground state.", "The gap in r²SCAN is typically 20 to 30% too narrow, by our tests."], "caution": "Some of these results are doubtful; see the notes after them.", "structure": {"cell": {"a": 7.142, "b": 9.998, "c": 7.087}, "sites": [["Sc", "4a", 0.0268, 0, 0], ["Sc", "8c", 0.2326, 0.2635, 0.7546], ["Sb", "4a", 0.5009, 0, 0], ["O", "4b", 0, 0.1282, 0.25], ["O", "4b", 0, 0.5812, 0.25], ["O", "4b", 0, 0.857, 0.25], ["O", "8c", 0.1942, 0.3681, 0.0399], ["O", "8c", 0.2096, 0.3755, 0.4679]], "relaxed_in": "r²SCAN", "starting_structure": "a calculated one from the Alexandria database", "slab": {"atoms": 66, "thickness_A": 17.4, "surface_cell": {"a": 6.14, "b": 7.09, "gamma": 90.0}}}, "values": {"mean_surface_energy_J_per_m2": 1.16, "ionisation_energy_eV": [7.11, 7.09], "electron_affinity_eV": [3.04, 3.02], "ionisation_energy_hse06_eV": [7.89, 7.78], "electron_affinity_hse06_eV": [2.68, 2.56], "empty_surface_states_below_conduction_bottom_eV": 1.37, "mean_tensile_surface_stress_averaged_over_directions_N_per_m": 2.5, "outer_atoms_move_out_from_slab_middle_A": [{"O": -0.1}, {"O": -0.72}]}, "ground_state": {"method": "r²SCAN", "program": "dft", "energy_above_hull_meV_per_atom": 58, "magnetic_order": "none"}, "notes_on_the_results": {"notes": ["Relaxing forms new Sb–O bonds of 2.14 Å in place of severed ones.", "It moves O atoms by up to 1.7 Å, so the values are of a face that has rearranged, and may no longer end as it was cut."]}, "run_times": {"this_property": ["The learned potential PET-OMat, first guess at the structure, which DFT may not use (22 atoms): 8 s on 4 vCPUs (Intel Xeon).", "The learned potential PET-OMat, screening and relaxations of candidate slabs, 4 runs: from 3.0 min (at most 200 atoms, 1 face) to 14 min (at most 128 atoms, 13 faces) on 16 vCPUs, summing to 28 min.", "r²SCAN relaxation in a fixed cell, 6 runs (cell with vacuum): from 30 s (88 atoms, 6 k-points, 5 steps) to 5.6 min (132 atoms, 6 k-points, 11 steps) on 16 vCPUs, summing to 9.8 min.", "r²SCAN single point, 9 runs (cell with vacuum): from 11 s (44 atoms, 16 k-points) to 54 s (66 atoms, 16 k-points) on 16 vCPUs, summing to 5.0 min.", "r²SCAN single point, 5 runs: from 22 s (22 atoms, 4×4×4 k-mesh) to 31 s (44 atoms, 4 k-points, cell with vacuum) on 4 vCPUs (Intel Xeon), summing to 2.2 min.", "r²SCAN single point with band energies, 3 runs (cell with vacuum): from 56 s (66 atoms, 12 k-points, bands at 20 k-points) to 7.0 min (132 atoms, 6 k-points, bands at 14 k-points) on 16 vCPUs, summing to 9.5 min.", "r²SCAN single point with band energies, 2 runs (22 atoms, bands at 1 k-point): 14 s (3×3×3 k-mesh) and 14 s (32 k-points) on 4 vCPUs (Intel Xeon).", "HSE06 single point with band energies (22 atoms, 3×3×3 k-mesh, bands at 3 k-points): 43 s on 16 vCPUs (Intel Xeon).", "HSE06 single point, 3 runs (cell with vacuum): from 61 s (44 atoms, 4 k-points) to 3.5 min (88 atoms, 2 k-points) on 16 vCPUs (Intel Xeon), summing to 5.5 min.", "Together these used 16 vCPU-hours.", "These runs were for 3 cuts of its faces together."]}}